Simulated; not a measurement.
{"formula": "Y2Ti4Al3N3", "space_group": "C2/c", "property": "relaxed structure and formation energy", "method": {"name": "r²SCAN", "program": "dft", "known_error": "On compounds other than oxides and halides in our tests, it missed measured formation enthalpies by 0.06 eV per atom and volumes by 1.6% on average. Its competing phases and elements may have used any of our builds. Put on one zero, their energies agreed within 0.13 meV per atom in nine of ten, but about one magnetic run in fifty ended in another state."}, "notes": ["A learned potential took the relaxation's first steps, and DFT finished it. No distortion of lower symmetry was looked for, except any that an order of spins or orbitals brings, so the crystal may be unstable against one.", "The hull is built from a list of measured and predicted phases of these elements, in the same method. Most of those were relaxed by a learned potential and then loosely by DFT, which in a few left the potential's cell as it was.", "In our tests the cohesive energies of 22 transition metals missed by 0.4 eV per atom on average, and a compound carries its elements' errors in proportion.", "The states at the Fermi level are averaged over about 0.1 eV.", "A label such as Ti1 counts that element's sites, in the structure's order.", "The formation energy is relative to hcp Y (ferromagnetic in r²SCAN, unlike the real metal; the moments lower that metal by about 40 meV per Y atom), ω-Ti (lower in r²SCAN than its usual form), fcc Al and N₂ molecules.", "Our list of phases has no other structure of this formula, so none was compared."], "values": {"formation_energy_eV_per_atom": -1.284, "energy_above_hull_meV_per_atom": 0, "cohesive_energy_eV_per_atom": 5.63, "band_gap_eV": 0.0, "states_at_fermi_level_per_eV_per_atom": 0.5, "unenhanced_sommerfeld_coefficient_mJ_per_K2_per_mol_of_atoms": 1.17, "density_g_per_cm3": 4.59, "volume_Å3_per_atom": 14.84, "magnetic_order": "none", "dimensions_of_bonding": 3, "is_polar": false, "nearest_neighbours_Å": {"Ti–N": 2.07, "Y–N": 2.42, "Al–Al": 2.73}, "neighbours": {"Y": "3 N (1 at 2.42 and 2 at 2.43 Å), 8 Ti (4 at 3.14, 2 at 3.23 and 2 at 3.24 Å), 6 Al at 3.26 to 3.39 Å and 1 Y at 3.57 Å", "Ti1 and Ti2": "3 N at 2.07 to 2.09 Å, 5 Ti at 2.78 to 3.20 Å, 3 Al at 2.86 to 2.90 Å and 4 Y at 3.14 to 3.24 Å", "Al1 and Al2": "4 Al at 2.73 to 2.74 Å, 4 Ti at 2.86 to 2.90 Å and 4 Y at 3.26 to 3.39 Å", "N1 and N2": "4 Ti at 2.07 to 2.09 Å and 2 Y at 2.42 to 2.43 Å [NTi₄Y₂ octahedron, angles 84 to 101°]"}, "lowest_mixture_of_other_formulas": [{"formula": "Ti2AlN", "space_group": "P6_3/mmc", "share_of_atoms": 0.667, "formation_energy_eV_per_atom": -1.288, "structure_is_from": "the Materials Project"}, {"formula": "Y3AlN", "space_group": "Pm-3m", "share_of_atoms": 0.139, "formation_energy_eV_per_atom": -1.059, "structure_is_by_analogy": true}, {"formula": "YN", "space_group": "Fm-3m", "share_of_atoms": 0.111, "formation_energy_eV_per_atom": -1.959, "structure_is_from": "the Materials Project"}, {"formula": "YAl2", "space_group": "Fd-3m", "share_of_atoms": 0.083, "formation_energy_eV_per_atom": -0.581, "structure_is_from": "the Materials Project"}], "energy_above_that_mixture_meV_per_atom": -12}, "structure": {"cell": {"a": 9.481, "b": 5.471, "c": 14.098, "beta": 102.97}, "sites": [["Y", "8f", 0.0431, 0.0809, 0.887], ["Ti", "8f", 0.1082, 0.4078, 0.075], ["Ti", "8f", 0.2296, 0.4206, 0.425], ["Al", "4e", 0, 0.4272, 0.25], ["Al", "8f", 0.2453, 0.1614, 0.2506], ["N", "4c", 0.25, 0.25, 0], ["N", "8f", 0.0868, 0.2606, 0.4999]], "relaxed_in": "r²SCAN", "before_relaxation": {"source": "a calculated one from the Open Quantum Materials Database", "space_group": "C2/c", "cell": {"a": 9.494, "b": 5.48, "c": 14.066, "beta": 103.04}, "sites": [["Y", "8f", 0.0431, 0.0811, 0.8867], ["Ti", "8f", 0.1084, 0.4083, 0.0754], ["Ti", "8f", 0.2292, 0.4205, 0.4247], ["Al", "4e", 0, 0.4265, 0.25], ["Al", "8f", 0.2454, 0.161, 0.2506], ["N", "4c", 0.25, 0.25, 0], ["N", "8f", 0.0861, 0.2586, 0.4999]]}}, "notes_on_the_results": {"notes": ["Through its 3 N, Y shares edges with 1 Y and 2 Ti, and corners with 1 Y (Y–N–Y 180°) and 8 Ti. Through its 3 N, each Ti shares edges with 1 Y and 2 Ti, and corners with 4 Y and 5 Ti (Ti–N–Ti 96 to 180°). That count leaves out Al.", "The relaxed crystal is itself among the listed phases, one from OQMD.", "No lower state came from starting with parallel or opposed spins."]}, "run_times": {"relaxation_and_ground_state": ["The learned potential PET-MAD, first guess at the structure, which DFT may not use (24 atoms): 9 s on 4 vCPUs (AMD EPYC).", "r²SCAN single point, 14 runs: from 7 s (24 atoms, 98 k-points, light settings) to 73 s (48 atoms, 60 k-points, spin-polarised, light settings) on 16 vCPUs (AMD EPYC), summing to 5.0 min.", "r²SCAN relaxation (24 atoms, 120 k-points, 5 steps): 18 s on 16 vCPUs (AMD EPYC).", "r²SCAN single point with band energies (24 atoms, 147 k-points, bands at 164 k-points): 32 s on 16 vCPUs (AMD EPYC).", "Together these used 94 vCPU-minutes."]}}